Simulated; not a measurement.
{"formula": "V3Ir", "space_group": "Pm-3n", "property": "a structure, formation energy and energy above competing phases from up to four learned potentials", "method": {"name": "a look by learned potentials, starting from the crystal as relaxed in r²SCAN", "program": "UPET 0.3.1; MACE 0.3.16; ASE 3.30", "run_in": "the learned potential PET-OMATPES", "as_run": ["Learned potentials relaxed the crystal again, with its symmetry kept, so the structure and all values here come from their relaxations and not from DFT's. They give no moments and no gap. This is PET-OMATPES's structure."], "in_general": "Up to four learned potentials, and not DFT, relax the crystal, its elements and its likeliest competing phases: PET-MAD 1.6 and PET-OMATPES, which learned r²SCAN, and PET-OMat and MACE-MPA-0, which learned PBE. The first that suits it gives the values. None has dispersion or tells magnetic orders apart. For nine in ten dense, nonmagnetic crystals, volume was within 1% of r²SCAN's, and energy above competing phases within 25 meV per atom. ASE relaxes each structure, and our own scripts compare their energies. A gas is taken as a solid, with a fixed correction to r²SCAN's gas in the potentials that learned that functional."}, "notes": ["potential | learned from | space group | volume (Å³ per atom) | formation energy (eV per atom) | height above the lowest mixture (meV per atom) | height above the formula's lowest other listed structure (meV per atom)", "Fixed settings of the potentials' relaxations of a crystal and its competing phases, unless a run says otherwise: BFGS moves the atoms and the cell together, in steps of up to 0.15 Å, until the forces are under 0.003 eV/Å or ten energies in a row lie within 0.04 meV per atom. It stops after 300 steps, or fewer in a cell of over 20 atoms, and has then settled only if its energy moved by under 2 meV per atom in the last fifth of those steps."], "values": {"volume_in_a_learned_potential_at_its_own_relaxed_structure_in_Å³_per_atom": 13.48, "formation_energy_in_a_learned_potential_at_its_own_relaxed_structures_in_eV_per_atom": -0.55, "energy_above_competing_phases_in_a_learned_potential_at_its_own_relaxed_structures_in_meV_per_atom": -130}, "structure": {"cell": {"a": 4.756}, "sites": [["V", "6c", 0.25, 0, 0.5], ["Ir", "2a", 0, 0, 0]], "relaxed_in": "r²SCAN", "starting_structure": "a measured one from the Crystallography Open Database"}, "notes_on_the_results": {"notes": ["Learned potentials relaxed the crystal again, with its symmetry kept, so the structure and all values here come from their relaxations and not from DFT's. They give no moments and no gap. This is PET-OMATPES's structure.", "Relaxed V₃Ir: space group Pm-3n, 8 atoms in the primitive cell, 13.48 Å³ per atom, 10.62 g/cm³", "{\"group\": \"Pm-3n\", \"cell\": {\"a\": 4.76}, \"sites\": [[\"V\", \"6c\", 0.25, 0, 0.5], [\"Ir\", \"2a\", 0, 0, 0]]}", "Neighbours: V has 10 V (2 at 2.38 and 8 at 2.91 Å) and 4 Ir at 2.66 Å. Ir has 12 V at 2.66 Å [icosahedron].", "PET-OMATPES | r²SCAN | Pm-3n | 13.48 | −0.550 | −130 | −50", "PET-OMat | PBE | Pm-3n | 13.69 | −0.500 | −138 | −84", "MACE-MPA-0 | PBE | Pm-3n | 13.43 | −0.487 | −129 | −94", "Each potential's energies are on its own scale. It relaxed the elements too, and the listed phases that were likeliest to compete: 7 compounds of other formulas and one other structure of this formula. In PET-OMATPES the energy above these competing phases is −130 meV per atom, which is the height above the mixture.", "PET-MAD is left out, since it learned from calculations without spin. Given the above, the following numbers count as no result, and can be far off. PET-MAD gave a volume of 13.42 Å³ per atom, a formation energy of −0.554 eV per atom, a height of −157 meV per atom above the lowest mixture and a height of −122 meV per atom above the formula's lowest other listed structure.", "In PET-OMATPES, MACE-MPA-0 and PET-MAD, the lowest mixture is 75% V₅Ir (from Alexandria, space group Cmmm) and 25% VIr (from the Materials Project, space group Cmmm), by atoms. In PET-OMat, it is 75% V₅Ir (from Alexandria, space group Cmmm) and 25% VIr (from the Materials Project, space group Cmcm), by atoms. In each potential, the formula's lowest other listed structure is V₃Ir (structure by analogy, space group Fm-3m).", "Relaxing the crystal took 3 steps in PET-OMATPES (from PET-OMat's result), 3 steps in PET-OMat and 2 steps in MACE-MPA-0."]}, "run_times": {"this_calculation": ["The learned potentials MACE-MPA-0, PET-MAD, PET-OMat and PET-OMATPES, relaxation in each, 13 runs: from 19 s (1 atom) to 31 s (8 atoms) on 4 vCPUs (AMD EPYC), summing to 5.5 min."]}}